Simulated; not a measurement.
{"formula": "CsAuF3", "space_group": "C2/m", "property": "relaxed structure and formation energy", "method": {"name": "r²SCAN", "program": "dft", "known_error": "On oxides and halides in our tests, it missed measured formation enthalpies by 0.07 eV per atom and volumes by 1% on average. Its competing phases and elements may have used any of our builds. Put on one zero, their energies agreed within 0.13 meV per atom in nine of ten, but about one magnetic run in fifty ended in another state."}, "notes": ["The values with spin–orbit coupling rest on a further run, with no atom moved. All the others leave it out.", "The hull is built from a list of measured and predicted phases of these elements, in the same method. Most of those were relaxed by a learned potential and then loosely by DFT, which in a few left the potential's cell as it was.", "In our tests the cohesive energies of 22 transition metals missed by 0.4 eV per atom on average, and a compound carries its elements' errors in proportion.", "A label such as Au1 counts that element's sites, in the structure's order.", "The formation energy is relative to bcc Cs, fcc Au and F₂ molecules.", "In our tests on compounds of Rh, Ir, Pd, Pt or Au with oxygen or a halogen, the gap in r²SCAN was typically 30 to 50% narrower than HSE06's, which may itself be too wide.", "With spin–orbit coupling a gap in r²SCAN is usually too narrow, so it needn't be nearer the real one than the gap without."], "structure": {"cell": {"a": 11.43, "b": 6.388, "c": 7.028, "beta": 125.58}, "sites": [["Cs", "4i", 0.253, 0, 0.7624], ["Au", "2a", 0, 0, 0], ["Au", "2d", 0, 0.5, 0.5], ["F", "4i", 0.2105, 0, 0.146], ["F", "8j", 0.0204, 0.2841, 0.3236]], "relaxed_in": "r²SCAN", "before_relaxation": {"source": "a calculated one from the Open Quantum Materials Database", "space_group": "C2/m", "cell": {"a": 10.925, "b": 6.214, "c": 6.564, "beta": 121.87}, "sites": [["Cs", "4i", 0.2488, 0, 0.75], ["Au", "2a", 0, 0, 0], ["Au", "2d", 0, 0.5, 0.5], ["F", "4i", 0.2193, 0, 0.173], ["F", "8j", 0.0191, 0.2686, 0.2992]]}}, "values": {"formation_energy_eV_per_atom": -1.914, "energy_above_hull_meV_per_atom": 39, "cohesive_energy_eV_per_atom": 3.26, "band_gap_eV": 1.3, "gap_is_direct": false, "least_direct_gap_eV": 1.31, "density_g_per_cm3": 6.16, "volume_Å3_per_atom": 20.87, "magnetic_order": "none", "formation_energy_with_spin_orbit_eV_per_atom": -1.92, "band_gap_with_spin_orbit_eV": 1.19, "least_direct_gap_with_spin_orbit_eV": 1.19, "dimensions_of_bonding": 3, "is_polar": false, "nearest_neighbours_Å": {"Au–F": 1.96, "Cs–F": 3.0}, "neighbours": {"Cs": "11 F at 3.00 to 3.57 Å [1 more F at 4.07 Å]", "Au1": "6 F (2 at 1.99 and 4 at 2.81 Å, the nearest two 180° apart)", "Au2": "6 F (4 at 1.96 and 2 at 2.75 Å) [AuF₄ square]", "F1": "2 Au at 1.99 and 2.75 Å and 3 Cs (1 at 3.00 and 2 at 3.24 Å)", "F2": "2 Au at 1.96 and 2.81 Å (169° apart) and 4 Cs at 3.21 to 3.57 Å"}, "shortest_distances_of_other_pairs_Å": {"Cs–Au": 3.93}, "lowest_mixture_of_other_formulas": [{"formula": "CsAuF4", "space_group": "Immm", "share_of_atoms": 0.8, "formation_energy_eV_per_atom": -1.966, "structure_is_from": "the Materials Project"}, {"formula": "CsF", "space_group": "Fm-3m", "share_of_atoms": 0.133, "formation_energy_eV_per_atom": -2.856, "structure_is_from": "the Materials Project"}, {"formula": "Au", "share_of_atoms": 0.067}], "energy_above_that_mixture_meV_per_atom": 39}, "notes_on_the_results": {"notes": ["DFT reaches this structure both by itself and after a learned potential has taken the relaxation's first steps. No distortion of lower symmetry was looked for, except any that an order of spins or orbitals brings, so the crystal may be unstable against one.", "Through its 6 F, each Au shares corners with 6 Au (Au–F–Au 157 to 169°). That count leaves out Cs.", "Another structure of this formula, one from OQMD in space group I4/mmm, lies 1 meV per atom above the crystal, which counts as a tie, and its volume is about 2% smaller.", "No moments survive from a start with parallel spins.", "The band gap is indirect, from a point near k = (0, 0.39, 0) to the zone-boundary point k = (0.5, 0.5, 0). The least direct gap lies at a point near k = (0, 0.47, 0). Here k is in the reciprocal axes of the conventional cell."]}, "run_times": {"relaxation_and_ground_state": ["The learned potential PET-MAD, first guess at the structure, which DFT may not use (10 atoms): 16 s on 4 vCPUs (Intel Xeon).", "r²SCAN single point, 4 runs (10 atoms): from 7 s (3×3×3 k-mesh) to 23 s (192 k-points) on 4 vCPUs, summing to 57 s.", "r²SCAN relaxation (10 atoms, 5×5×5 k-mesh, 11 steps): 17 s on 16 vCPUs (Intel Xeon).", "r²SCAN relaxation, 2 runs (10 atoms, 48 k-points): 8 s (2 steps) and 25 s (8 steps) on 4 vCPUs (Intel Xeon).", "r²SCAN single point with band energies (10 atoms, 48 k-points, bands at 104 k-points): 14 s on 16 vCPUs (Intel Xeon).", "r²SCAN single point with band energies (10 atoms, 48 k-points, bands at 31 k-points): 13 s on 4 vCPUs (Intel Xeon).", "r²SCAN+SOC single point with band energies, 2 runs (10 atoms, 3×3×3 k-mesh): 7 s (bands at 13 k-points) and 9 s (with a search for the band edges over many further k-points) on 16 vCPUs (Intel Xeon).", "Together these used 20 vCPU-minutes."]}}